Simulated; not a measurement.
{"fragment": "cyclo[C(CH2CH3)CH2CH2CH2CH2]", "formula": "C7H13", "face": "RuAl(100)", "about": "Part of a network of reactions for the thermal atomic layer deposition of RuAl on itself. The slab was cut from the crystal at rev-vdW-DF2's lattice (a = 2.993 Å), and is 8.8 Å thick, with its lowest 57% of atoms held and Al outermost. In rev-vdW-DF2 it had the lowest surface energy of 8 endings of 5 low-index faces that aren't polar, each in its smallest cell, at chemical potentials midway between those of the film's equilibria with its two neighbouring solids. In rev-vdW-DF2's tests of this slab with Cl, CO and an adatom, a finer k-mesh than the energies' moved an energy of adsorption by up to 0.02 eV (0.9%), a wider cell (where the site was the same) by 0.02 eV (0.9%), and more held layers by 0.02 eV (1.2%), where the percentages are of those energies' mean size.", "method": "Plane-wave PAW DFT. rev-vdW-DF2 made the structures and vibrations, from starts that learned potentials proposed, and r²SCAN+rVV10, optB88-vdW and RPBE are single points on those structures. optB88-vdW is close kin to rev-vdW-DF2, so their agreement shows little, and RPBE has no dispersion, so it binds large fragments too weakly. A star marks what is adsorbed. Each fragment is alone in its cell on a clean face, where a film that grows is crowded and rough. Energies are electronic, with no zero-point energy unless they say so. The slab is Al48Ru36, with its lowest 48 atoms held, in a cell of 1.07 nm² by 27.5 Å, with a dipole correction. Its k-mesh is 2×2 shifted for structures and 3×3 for energies, which are extrapolated from a Gaussian smearing of 0.2 eV. Each energy had a search for lower electronic states. rev-vdW-DF2's also tested for a magnet, and the other methods have spin only where it found one. Free molecules and solids were relaxed in rev-vdW-DF2 too, in cells and meshes of their own, and each method has one cutoff for them and the slab. Atoms count as bonded within 1.22 times the sum of their covalent radii plus 0.1 Å, and hollows of different stacking aren't told apart. Wavenumbers are with the slab held still, so by the reduced mass the stretch of a bond to one of its atoms is too low, by up to about half where that atom is much the lighter.", "search": "The learned potential PET-MAD relaxed 112 starts, which were made by docking it at random sites. It then tried 96 changes to the lowest. Another learned potential relaxed 144 more starts. DFT relaxed 4 of the proposed structures.", "known_errors": ["Against 9 binding energies of H, O and small molecules on Ru, Rh and Ir, derived from measurements, the mean absolute error was 0.33 eV (29% of the mean size) in rev-vdW-DF2, 0.49 (43%) in r²SCAN+rVV10, 0.33 (29%) in optB88-vdW and 0.29 (25%) in RPBE. In rev-vdW-DF2, all of them were too strong. RPBE's error is mostly that of NH₃ and two alkanes, which it binds too weakly or not at all. In rev-vdW-DF2, 7 differences between them of over 0.2 eV (0.61 on average) were 25% off, and 100% had the right sign. So rev-vdW-DF2 missed our pass mark (0.2 eV and 25%, with differences under 50% off and 85% right in sign). Trends between faces are barely tested. No measured case had a halogen, a precursor or a large ligand, or was on Mo or a compound.", "A random 75 early fragments were searched again, about three times as hard and from another seed. In rev-vdW-DF2 that found a state over 0.1 eV lower (3% of a mean formation energy) in 6 of them, by at most 0.8 eV. The larger ones among them had had about 50 to 65 starts on PET-MAD, where later ones have 112."], "first_starts_that_became_something_else_on_PET-MAD": {"cyclo[C(CH2CH3)CH2CH2CH2CH]* + H*": 1}, "formation_energy_eV": {"reaction": "7 CH4(g) → cyclo[C(CH2CH3)CH2CH2CH2CH2]* + 7.5 H2(g)", "rev-vdW-DF2": 4.51, "r²SCAN+rVV10": 5.3, "optB88-vdW": 4.41, "RPBE": 6.51, "range": "2.10 eV, 41% of their mean size (0.89 eV without RPBE)", "signs": "agree"}, "in_rev-vdW-DF2": {"bonded": "C to 1 Al", "bonds_to_the_slab_Å": {"C8–Al(s)": [2.09]}, "own_bonds_Å": {"C1–C5": 1.53, "C5–C8": 1.54, "C8–C9": 1.56, "C9–C12": 1.54, "C12–C15": 1.53, "C8–C18": 1.55, "C15–C18": 1.53}, "bader_charge_e": -0.86, "bader_charges_e": {"C1": 0.02, "C5": 0.05, "C8": -0.54, "C9": 0.02, "C12": 0.04, "C15": 0.04, "C18": 0.03}, "work_function_eV": {"clean": 3.36, "with_it": 3.42}, "largest_move_of_a_slab_atom_Å": 0.3, "structure_Å": "C1 0.00 0.00 4.48; H2 0.46 -0.92 4.86; H3 -1.06 -0.02 4.76; H4 0.47 0.85 5.00; C5 0.15 0.10 2.96; H6 -0.42 0.99 2.61; H7 -0.38 -0.76 2.50; C8 1.58 0.19 2.38; C9 2.31 1.46 2.89; H10 2.49 2.23 2.10; H11 1.70 2.01 3.63; C12 3.64 1.02 3.52; H13 4.01 1.70 4.29; H14 4.42 0.96 2.73; C15 3.35 -0.40 4.03; H16 4.26 -0.99 4.21; H17 2.79 -0.35 4.97; C18 2.46 -0.97 2.91; H19 3.15 -1.36 2.12; H20 1.88 -1.86 3.21; Al(s) 1.45 0.15 0.30"}, "run_times": ["a search for a fragment's poses with the learned potential PET-MAD (104 atoms): 749 s on 16 vCPUs (AMD EPYC).", "relaxations with a learned potential, and not DFT (104 atoms): 18 s on one shared H100.", "rev-vdW-DF2 relaxation of a slab, 5 runs (84 to 104 atoms): 28 to 306 s each on 16 vCPUs (AMD EPYC).", "rev-vdW-DF2 single point on a slab, with a search for lower electronic states, 3 runs (84 to 104 atoms): 16 to 373 s each on 16 vCPUs (AMD EPYC).", "r²SCAN+rVV10 single point on a slab, with a search for lower electronic states, 2 runs (84 to 104 atoms): 105 to 201 s each on 16 vCPUs (AMD EPYC).", "optB88-vdW single point on a slab, with a search for lower electronic states, 2 runs (84 to 104 atoms): 30 to 55 s each on 16 vCPUs (AMD EPYC).", "RPBE single point on a slab, with a search for lower electronic states, 2 runs (84 to 104 atoms): 25 to 51 s each on 16 vCPUs (AMD EPYC).", "rev-vdW-DF2 force constants of an adsorbate by finite differences in the DFT code, 4 runs (104 atoms): 468 to 682 s each on 16 vCPUs (AMD EPYC)."]}